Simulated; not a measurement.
{"series": "Ions by the loss of F from IrF3X, in the gas", "what_changes": "the ligand X", "about": "These values are gathered from the members' own records, and the series may have further members that aren't given here. A pair of members is compared in the methods that have both. The methods disagree on it if two put it in opposite orders, each by more than any stated margin, and it's otherwise too close to tell if one is within that margin. Signs are counted likewise. A percentage is null where the mean size is within the margin. Agreement between methods doesn't show that they're right.", "quantities": [{"quantity": "the threshold at 0 K of dissociative attachment, with the electron on what is lost, in eV", "methods_and_checks": ["A threshold is the least energy that an electron has to bring for the parts at rest, with no barrier or resonance calculated, and a negative one means that the step gives out energy. Single points in PySCF, in a triple-zeta basis with diffuse functions (quadruple zeta for CCSD(T)), on ωB97X-D3(BJ) structures, with a shared spin–orbit shift and, unless the value is vertical, zero-point energy. A member may never have been made. Each ion has the lowest form that any start reached. Other isomers weren't searched for, and may lie lower. Thresholds of attachment aren't checked against measurements."], "members": [{"member": "e⁻ + IrHF3 → IrHF2 + F⁻ (X = H)", "ωB97M-V": -0.51, "PBE0-D3(BJ)": -0.42, "r²SCAN-D4": -0.26, "B2GP-PLYP-D3(BJ)": -0.58, "CCSD(T)": -0.61}, {"member": "e⁻ + IrMeF3 → IrMeF2 + F⁻ (X = Me)", "note": "The doublet of IrMeF3 lies too close to its quartet to be sure of its spin.", "ωB97M-V": -0.61, "PBE0-D3(BJ)": -0.45, "r²SCAN-D4": -0.14, "B2GP-PLYP-D3(BJ)": -0.72, "CCSD(T)": -0.7}, {"member": "e⁻ + IrF4 → IrF3 + F⁻ (X = F)", "ωB97M-V": 0.43, "PBE0-D3(BJ)": 0.64, "r²SCAN-D4": 1.0, "B2GP-PLYP-D3(BJ)": 0.45, "CCSD(T)": 0.46}, {"member": "e⁻ + IrF3Cl → IrF2Cl + F⁻ (X = Cl)", "ωB97M-V": 0.03, "PBE0-D3(BJ)": 0.26, "r²SCAN-D4": 0.66, "B2GP-PLYP-D3(BJ)": 0.07, "CCSD(T)": 0.06}, {"member": "e⁻ + IrF3(NH2) → IrF2(NH2) + F⁻ (X = NH2, amido)", "ωB97M-V": 0.24, "PBE0-D3(BJ)": 0.41, "r²SCAN-D4": 0.77, "B2GP-PLYP-D3(BJ)": 0.07, "CCSD(T)": 0.13}, {"member": "e⁻ + IrF3(OH) → IrF2(OH) + F⁻ (X = OH, hydroxo)", "ωB97M-V": 0.35, "PBE0-D3(BJ)": 0.53, "r²SCAN-D4": 0.85, "B2GP-PLYP-D3(BJ)": 0.34, "CCSD(T)": 0.34}], "agreement": {"margin": 0.05, "all methods": {"on_each_member's_sign": {"agree": 5, "disagree": 0, "too_close_to_tell": 1}, "on_each_pair's_order": {"agree": 13, "disagree": 1, "too_close_to_tell": 1}}, "PBE0-D3(BJ) against ωB97M-V": {"on_each_member's_sign": {"agree": 5, "disagree": 0, "too_close_to_tell": 1}, "on_each_pair's_order": {"agree": 14, "disagree": 0, "too_close_to_tell": 1}, "mean_difference": 0.173, "mean_absolute_difference_as_percent_of_the_mean_size": 47.9, "mean_absolute_difference_in_changes_between_members_as_percent_of_their_mean_size": 10.8}, "r²SCAN-D4 against ωB97M-V": {"on_each_member's_sign": {"agree": 5, "disagree": 0, "too_close_to_tell": 1}, "on_each_pair's_order": {"agree": 14, "disagree": 1}, "mean_difference": 0.492, "mean_absolute_difference_as_percent_of_the_mean_size": 135.9, "mean_absolute_difference_in_changes_between_members_as_percent_of_their_mean_size": 27.9}, "B2GP-PLYP-D3(BJ) against ωB97M-V": {"on_each_member's_sign": {"agree": 5, "disagree": 0, "too_close_to_tell": 1}, "on_each_pair's_order": {"agree": 14, "disagree": 0, "too_close_to_tell": 1}, "mean_difference": -0.05, "mean_absolute_difference_as_percent_of_the_mean_size": 19.4, "mean_absolute_difference_in_changes_between_members_as_percent_of_their_mean_size": 18.8}, "CCSD(T) against ωB97M-V": {"on_each_member's_sign": {"agree": 5, "disagree": 0, "too_close_to_tell": 1}, "on_each_pair's_order": {"agree": 15, "disagree": 0}, "mean_difference": -0.0417, "mean_absolute_difference_as_percent_of_the_mean_size": 17.1, "mean_absolute_difference_in_changes_between_members_as_percent_of_their_mean_size": 14.6}}}, {"quantity": "the threshold at 0 K of dissociative ionisation, in eV", "methods_and_checks": ["A threshold is the least energy that an electron has to bring for the parts at rest, with no barrier or resonance calculated, and a negative one means that the step gives out energy. Single points in PySCF, in a triple-zeta basis with diffuse functions (quadruple zeta for CCSD(T)), on ωB97X-D3(BJ) structures, with a shared spin–orbit shift and, unless the value is vertical, zero-point energy. A member may never have been made. Each ion has the lowest form that any start reached. Other isomers weren't searched for, and may lie lower. The check that follows covers only the members that are marked as within it. On 16 measured thresholds of dissociative ionisation (of halomethanes, three hydrides and three carbonyls), ωB97M-V is off by a mean of 0.25 eV (2.1%), which passes the limit of 3% that was set beforehand, as do its trends."], "members": [{"member": "e⁻ + IrHF3 → IrHF2⁺ + F + 2 e⁻ (X = H)", "ωB97M-V": 13.25, "PBE0-D3(BJ)": 13.09, "r²SCAN-D4": 13.22, "B2GP-PLYP-D3(BJ)": 13.18, "CCSD(T)": 13.19}, {"member": "e⁻ + IrMeF3 → IrMeF2⁺ + F + 2 e⁻ (X = Me)", "note": "The doublet of IrMeF3 lies too close to its quartet to be sure of its spin.", "ωB97M-V": 12.58, "PBE0-D3(BJ)": 12.48, "r²SCAN-D4": 12.79, "B2GP-PLYP-D3(BJ)": 12.49, "CCSD(T)": 12.52}, {"member": "e⁻ + IrF4 → IrF3⁺ + F + 2 e⁻ (X = F)", "note": "The methods disagree on the spin of IrF3⁺: the quartet is lower in PBE0-D3(BJ) and r²SCAN-D4, by up to 0.18 eV. The relaxed IrF3⁺ is taken as the doublet in every method. The spin–orbit shift, which is only rough for a transition metal's ions, is 0.40 eV for this value.", "ωB97M-V": 14.6, "PBE0-D3(BJ)": 14.6, "r²SCAN-D4": 14.92, "B2GP-PLYP-D3(BJ)": 14.54, "CCSD(T)": 14.63}, {"member": "e⁻ + IrF3Cl → IrF2Cl⁺ + F + 2 e⁻ (X = Cl)", "note": "The doublet of IrF2Cl⁺ lies too close to its quartet to be sure of its spin.", "ωB97M-V": 13.87, "PBE0-D3(BJ)": 13.79, "r²SCAN-D4": 14.01, "B2GP-PLYP-D3(BJ)": 13.74, "CCSD(T)": 13.86}, {"member": "e⁻ + IrF3(NH2) → IrF2(NH2)⁺ + F + 2 e⁻ (X = NH2, amido)", "note": "In the reference determinant of B2GP-PLYP-D3(BJ), IrF2(NH2)⁺ is a mixture of spins (⟨S²⟩ is 0.95, against 0.75 for a pure doublet), which makes B2GP-PLYP-D3(BJ) less sure.", "ωB97M-V": 12.61, "PBE0-D3(BJ)": 12.53, "r²SCAN-D4": 12.72, "B2GP-PLYP-D3(BJ)": 12.56, "CCSD(T)": 12.5}, {"member": "e⁻ + IrF3(OH) → IrF2(OH)⁺ + F + 2 e⁻ (X = OH, hydroxo)", "ωB97M-V": 13.57, "PBE0-D3(BJ)": 13.51, "r²SCAN-D4": 13.7, "B2GP-PLYP-D3(BJ)": 13.4, "CCSD(T)": 13.5}], "agreement": {"margin": 0.05, "all methods": {"on_each_member's_sign": {"agree": 6, "disagree": 0}, "on_each_pair's_order": {"agree": 14, "disagree": 1}}, "PBE0-D3(BJ) against ωB97M-V": {"on_each_member's_sign": {"agree": 6, "disagree": 0}, "on_each_pair's_order": {"agree": 14, "disagree": 0, "too_close_to_tell": 1}, "mean_difference": -0.08, "mean_absolute_difference_as_percent_of_the_mean_size": 0.6, "mean_absolute_difference_in_changes_between_members_as_percent_of_their_mean_size": 6.5}, "r²SCAN-D4 against ωB97M-V": {"on_each_member's_sign": {"agree": 6, "disagree": 0}, "on_each_pair's_order": {"agree": 14, "disagree": 0, "too_close_to_tell": 1}, "mean_difference": 0.147, "mean_absolute_difference_as_percent_of_the_mean_size": 1.2, "mean_absolute_difference_in_changes_between_members_as_percent_of_their_mean_size": 14.5}, "B2GP-PLYP-D3(BJ) against ωB97M-V": {"on_each_member's_sign": {"agree": 6, "disagree": 0}, "on_each_pair's_order": {"agree": 14, "disagree": 0, "too_close_to_tell": 1}, "mean_difference": -0.095, "mean_absolute_difference_as_percent_of_the_mean_size": 0.7, "mean_absolute_difference_in_changes_between_members_as_percent_of_their_mean_size": 5.8}, "CCSD(T) against ωB97M-V": {"on_each_member's_sign": {"agree": 6, "disagree": 0}, "on_each_pair's_order": {"agree": 14, "disagree": 0, "too_close_to_tell": 1}, "mean_difference": -0.0467, "mean_absolute_difference_as_percent_of_the_mean_size": 0.4, "mean_absolute_difference_in_changes_between_members_as_percent_of_their_mean_size": 6.2}}}, {"quantity": "the threshold at 0 K of dissociative attachment, with the electron on what remains, in eV", "methods_and_checks": ["A threshold is the least energy that an electron has to bring for the parts at rest, with no barrier or resonance calculated, and a negative one means that the step gives out energy. Single points in PySCF, in a triple-zeta basis with diffuse functions (quadruple zeta for CCSD(T)), on ωB97X-D3(BJ) structures, with a shared spin–orbit shift and, unless the value is vertical, zero-point energy. A member may never have been made. Each ion has the lowest form that any start reached. Other isomers weren't searched for, and may lie lower. Thresholds of attachment aren't checked against measurements."], "members": [{"member": "e⁻ + IrHF3 → IrHF2⁻ + F (X = H)", "ωB97M-V": 0.39, "PBE0-D3(BJ)": 0.49, "r²SCAN-D4": 0.83, "B2GP-PLYP-D3(BJ)": 0.34, "CCSD(T)": 0.29}, {"member": "e⁻ + IrMeF3 → IrMeF2⁻ + F (X = Me)", "note": "The doublet of IrMeF3 lies too close to its quartet to be sure of its spin.", "ωB97M-V": 0.48, "PBE0-D3(BJ)": 0.67, "r²SCAN-D4": 1.15, "B2GP-PLYP-D3(BJ)": 0.41, "CCSD(T)": 0.39}, {"member": "e⁻ + IrF4 → IrF3⁻ + F (X = F)", "note": "The doublet of IrF3⁻ lies too close to its quartet to be sure of its spin.", "ωB97M-V": 0.82, "PBE0-D3(BJ)": 1.03, "r²SCAN-D4": 1.51, "B2GP-PLYP-D3(BJ)": 0.85, "CCSD(T)": 0.79}, {"member": "e⁻ + IrF3Cl → IrF2Cl⁻ + F (X = Cl)", "note": "The methods disagree on the spin of IrF2Cl⁻: the quartet is lower in r²SCAN-D4, by up to 0.10 eV. The relaxed IrF2Cl⁻ is taken as the doublet in every method.", "ωB97M-V": 0.17, "PBE0-D3(BJ)": 0.51, "r²SCAN-D4": 1.12, "B2GP-PLYP-D3(BJ)": 0.32, "CCSD(T)": 0.25}, {"member": "e⁻ + IrF3(NH2) → IrF2(NH2)⁻ + F (X = NH2, amido)", "ωB97M-V": 1.45, "PBE0-D3(BJ)": 1.72, "r²SCAN-D4": 2.21, "B2GP-PLYP-D3(BJ)": 1.48, "CCSD(T)": 1.44}, {"member": "e⁻ + IrF3(OH) → IrF2(OH)⁻ + F (X = OH, hydroxo)", "ωB97M-V": 1.03, "PBE0-D3(BJ)": 1.32, "r²SCAN-D4": 1.83, "B2GP-PLYP-D3(BJ)": 1.11, "CCSD(T)": 1.04}], "agreement": {"margin": 0.05, "all methods": {"on_each_member's_sign": {"agree": 6, "disagree": 0}, "on_each_pair's_order": {"agree": 13, "disagree": 1, "too_close_to_tell": 1}}, "PBE0-D3(BJ) against ωB97M-V": {"on_each_member's_sign": {"agree": 6, "disagree": 0}, "on_each_pair's_order": {"agree": 14, "disagree": 0, "too_close_to_tell": 1}, "mean_difference": 0.233, "mean_absolute_difference_as_percent_of_the_mean_size": 32.3, "mean_absolute_difference_in_changes_between_members_as_percent_of_their_mean_size": 18.0}, "r²SCAN-D4 against ωB97M-V": {"on_each_member's_sign": {"agree": 6, "disagree": 0}, "on_each_pair's_order": {"agree": 13, "disagree": 1, "too_close_to_tell": 1}, "mean_difference": 0.718, "mean_absolute_difference_as_percent_of_the_mean_size": 99.3, "mean_absolute_difference_in_changes_between_members_as_percent_of_their_mean_size": 34.8}, "B2GP-PLYP-D3(BJ) against ωB97M-V": {"on_each_member's_sign": {"agree": 6, "disagree": 0}, "on_each_pair's_order": {"agree": 14, "disagree": 0, "too_close_to_tell": 1}, "mean_difference": 0.0283, "mean_absolute_difference_as_percent_of_the_mean_size": 9.4, "mean_absolute_difference_in_changes_between_members_as_percent_of_their_mean_size": 17.2}, "CCSD(T) against ωB97M-V": {"on_each_member's_sign": {"agree": 6, "disagree": 0}, "on_each_pair's_order": {"agree": 14, "disagree": 0, "too_close_to_tell": 1}, "mean_difference": -0.0233, "mean_absolute_difference_as_percent_of_the_mean_size": 7.4, "mean_absolute_difference_in_changes_between_members_as_percent_of_their_mean_size": 14.1}}}]}